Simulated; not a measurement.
{"formula": "Co5FeO12", "space_group": "C2/m", "property": "a calculation that gave no result", "of": {"calculation": "the spins' linear response", "settings": {"transition": "Curie", "functional": "r2SCAN"}}, "method": {"name": "the spins' linear response, for the crystal as relaxed in r²SCAN+U+rVV10 (U = 2.3 eV on Co and 2.5 eV on Fe)", "program": "dft"}, "notes": ["The remaining notes are on the crystal's structure and ground state.", "In our tests on oxides, the gap in r²SCAN with a U missed measured ones by 0.5 eV on average, and was about as often too wide as too narrow.", "r²SCAN+U+rVV10 can choose the wrong magnetic order, or give one to a crystal that really has none."], "caution": "The crystal's structure or ground state is in some doubt; see the notes after the results.", "structure": {"cell": {"a": 4.864, "b": 8.424, "c": 8.847, "beta": 100.55}, "sites": [["Co", "2a", 0, 0, 0], ["Co", "4g", 0, 0.3333, 0], ["Co", "4h", 0, 0.1667, 0.5], ["Fe", "2d", 0, 0.5, 0.5], ["O", "4i", 0.1328, 0, 0.3918], ["O", "4i", 0.2979, 0, 0.8933], ["O", "8j", 0.2023, 0.1668, 0.1067], ["O", "8j", 0.1295, 0.3344, 0.3918]], "relaxed_in": "r²SCAN+U+rVV10 (U = 2.3 eV on Co and 2.5 eV on Fe)", "starting_structure": "a calculated one from the Materials Project"}, "ground_state": {"method": "r²SCAN+U+rVV10", "program": "dft", "energy_above_hull_meV_per_atom": 214, "magnetic_order": "ferrimagnetic", "kind_of_order_is_decided_in_this_method": false}, "notes_on_the_results": {"notes": ["The calculation in r²SCAN gave no ordering temperature. The response leaves out the U with which the crystal was relaxed. In this calculation its electrons settled in a metallic state, which is probably not their lowest, so there are no values.", "The remaining notes are on the crystal's structure and ground state.", "The magnetic order is undecided, since the lowest states are too close to rank with confidence."]}, "run_times": {"this_calculation": ["r²SCAN single point (18 atoms, 108 k-points, spin-polarised, light settings): 29 s on 16 vCPUs (AMD EPYC)."]}}